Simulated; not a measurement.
{"material": "amorphous Cu₄₄Zr₄₄Al₈Co₂Hf₂", "nominal_atomic_percent": {"Al": 8.0, "Co": 2.0, "Cu": 44.0, "Hf": 2.0, "Zr": 44.0}, "how_its_cells_were_made": "The learned potential PET-OMat-S 1.0 cooled 6 melts of about 100 atoms (starting temperature 2100 to 2200 K) at 23 to 24 K/ps, with its pressure corrected to DFT's, to 45% of their starting temperature, and then to 300 K in a few ps. VASP, in r²SCAN at one k-point, with collinear spin from a ferromagnetic start, then relaxed each glass's atoms and volume at 0 K. So fast a quench leaves more disorder than a real glass has, and the composition may really crystallise or unmix.", "cell": "Number 3 of 6. One cell's values scatter about the glass's.", "atoms_in_the_cell": {"Al": 8, "Co": 2, "Cu": 44, "Hf": 2, "Zr": 44}, "structure": {"method": "A learned potential's quench, relaxed in r²SCAN by VASP.", "cubic_cell_side_angstrom": 11.982, "positions_angstrom": {"Al": [[2.56, 4.07, 9.25], [11.37, 10.7, 4.42], [11.46, 9.23, 6.93], [0.65, 2.5, 5.84], [4.64, 8.05, 11.33], [11.21, 6.84, 0.89], [3.16, 6.44, 3.72], [5.82, 5.59, 6.6]], "Co": [[4.63, 3.8, 11.27], [11.24, 7.55, 8.94]], "Cu": [[7.54, 6.77, 8.48], [3.53, 6.01, 10.6], [6.93, 3.24, 10.29], [2.78, 1.99, 7.58], [10.15, 2.01, 7.45], [8.57, 8.32, 0.35], [3.57, 6.26, 8.25], [7.14, 7.75, 6.22], [8.9, 7.28, 4.22], [6.73, 10.1, 7.1], [7.1, 8.47, 10.47], [5.25, 4.62, 8.82], [2.21, 4.15, 11.9], [3.69, 10.17, 11.6], [0.12, 4.84, 5.95], [1.49, 5.94, 1.36], [10.35, 11.44, 6.93], [8.55, 4.21, 11.75], [4.07, 7.36, 5.88], [5.02, 3.12, 6.82], [2.62, 1.99, 10.59], [0.9, 7.73, 2.78], [1.14, 10.22, 2.4], [10.2, 11.89, 9.24], [4.09, 9.84, 6.65], [0.42, 3.11, 10.66], [2.66, 8.3, 9.68], [6.31, 7.38, 1.12], [2.0, 9.35, 7.57], [3.4, 11.21, 4.65], [0.91, 2.26, 1.14], [1.17, 6.55, 4.87], [11.49, 10.49, 0.35], [11.21, 2.89, 3.18], [11.08, 0.05, 2.1], [11.19, 0.91, 11.66], [4.31, 0.47, 11.46], [11.27, 8.09, 4.78], [7.94, 5.35, 5.2], [7.67, 8.72, 2.71], [7.65, 11.92, 5.48], [10.68, 8.54, 11.18], [8.71, 3.7, 3.44], [9.92, 3.85, 5.79]], "Hf": [[0.76, 6.16, 10.56], [9.22, 1.92, 1.52]], "Zr": [[4.96, 1.95, 9.25], [5.15, 0.25, 6.74], [11.46, 4.32, 8.4], [1.57, 8.62, 0.22], [3.74, 2.42, 1.47], [4.1, 11.64, 2.18], [0.48, 1.29, 8.79], [5.96, 10.94, 9.78], [2.85, 4.65, 6.25], [9.57, 2.4, 10.26], [6.05, 6.87, 3.83], [4.92, 4.13, 3.97], [8.58, 6.03, 1.76], [0.25, 10.05, 9.64], [1.67, 11.91, 0.11], [6.5, 1.22, 3.26], [6.31, 10.05, 0.85], [1.14, 6.89, 7.53], [6.55, 3.72, 1.34], [6.47, 5.84, 10.85], [2.98, 11.31, 9.15], [8.99, 11.03, 11.42], [9.86, 6.7, 6.89], [9.6, 6.18, 10.27], [10.41, 8.97, 2.34], [3.85, 8.73, 2.27], [7.86, 0.69, 8.15], [1.19, 0.78, 3.43], [5.81, 9.97, 4.38], [4.22, 5.63, 1.21], [7.31, 2.76, 5.61], [8.98, 9.29, 8.68], [6.8, 1.07, 0.01], [10.02, 1.21, 4.84], [8.57, 11.27, 2.69], [1.74, 3.96, 3.32], [3.47, 1.87, 4.82], [5.29, 8.19, 8.35], [11.12, 4.15, 0.7], [1.2, 11.73, 6.44], [8.92, 9.59, 5.42], [10.9, 5.59, 3.68], [8.14, 4.13, 8.1], [1.91, 9.1, 4.85]]}}, "density": {"method": "The volume that VASP's r²SCAN gave after the learned potential's quench.", "known_error": "Against 31 measured amorphous metals it was 3% high on average, and its root-mean-square error in a change was 9%.", "g_per_cm3": 7.24}}